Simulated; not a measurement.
{"formula": "ZnS", "space_group": "P3m1", "property": "refractive index and optical absorption", "method": {"name": "r²SCAN by independent particles, moved to HSE06's gap, without excitons, local fields, phonons or spin–orbit coupling", "program": "dft", "known_error": "In our tests on 54 crystals with direct gaps over 1.2 eV, it missed the refractive index measured below the gap by 3% on average, while Abbe numbers were about a quarter too high, and absorption near the edge was often only half the measured."}, "notes": ["The onsets share the error of HSE06's gap. In our tests on 150 semiconductors to which it gave 1 to 4 eV, HSE06 missed the measured gap by 0.3 eV on average, and was up to about 1 eV too narrow in ionic ones.", "The remaining notes are on the crystal's structure and ground state.", "The gap in r²SCAN is typically 20 to 30% too narrow, by our tests."], "structure": {"cell": {"a": 3.809, "c": 43.622}, "sites": [["Zn", "1a", 0, 0, 0], ["Zn", "1a", 0, 0, 0.143], ["Zn", "1a", 0, 0, 0.2861], ["Zn", "1a", 0, 0, 0.5003], ["Zn", "1a", 0, 0, 0.7144], ["Zn", "1b", "1/3", "2/3", 0.0714], ["Zn", "1b", "1/3", "2/3", 0.2145], ["Zn", "1b", "1/3", "2/3", 0.3575], ["Zn", "1b", "1/3", "2/3", 0.6431], ["Zn", "1b", "1/3", "2/3", 0.8572], ["Zn", "1c", "2/3", "1/3", 0.4289], ["Zn", "1c", "2/3", "1/3", 0.5718], ["Zn", "1c", "2/3", "1/3", 0.7858], ["Zn", "1c", "2/3", "1/3", 0.9287], ["S", "1a", 0, 0, 0.0535], ["S", "1a", 0, 0, 0.1966], ["S", "1a", 0, 0, 0.3397], ["S", "1a", 0, 0, 0.5539], ["S", "1a", 0, 0, 0.7679], ["S", "1b", "1/3", "2/3", 0.125], ["S", "1b", "1/3", "2/3", 0.2681], ["S", "1b", "1/3", "2/3", 0.411], ["S", "1b", "1/3", "2/3", 0.6966], ["S", "1b", "1/3", "2/3", 0.9108], ["S", "1c", "2/3", "1/3", 0.4823], ["S", "1c", "2/3", "1/3", 0.6253], ["S", "1c", "2/3", "1/3", 0.8393], ["S", "1c", "2/3", "1/3", 0.9822]], "relaxed_in": "r²SCAN", "starting_structure": "a calculated one from the Materials Project"}, "values": {"refractive_index_at_long_wavelengths": 2.28, "electronic_permittivity": 5.21, "refractive_index_at_589_nm": 2.37, "birefringence_at_long_wavelengths": 0.007, "birefringence_at_589_nm": 0.008, "abbe_number": 20, "onset_of_direct_absorption_at_1_per_μm_eV": 3.43, "onset_above_band_gap_eV": 0.03, "onset_of_direct_absorption_at_10_per_μm_eV": 4.65, "direct_absorption_at_589_nm_per_μm": 0, "efficiency_of_an_ideal_solar_cell_0.5_μm_thick_by_direct_absorption_percent": 1.5}, "measured": ["Measured on ZnS (zincblende, F-43m): electronic permittivity 5.07.", "Measured on ZnS (phase not stated): electronic permittivity 5.07 (square of refractive index, labelled sodium D line).", "Measured on ZnS (F-43m): electronic permittivity 5.13.", "Measured on ZnS (F-43m): refractive index 2.37 (at 589 nm).", "Measured on ZnS (phase not stated): refractive index 2.35 (at 589 nm, 293 K).", "Measured on ZnS (wurtzite, P63mc): size of the birefringence 0.004 (single crystal, at 1400 nm).", "Measured on ZnS (wurtzite, P63mc): size of the birefringence 0.02."], "ground_state": {"method": "r²SCAN", "program": "dft", "energy_above_hull_meV_per_atom": 0, "magnetic_order": "none"}, "notes_on_the_results": {"notes": ["Every transition is moved up by 0.67 eV, which makes the least direct gap 3.40 eV, as in HSE06. That is also its band gap.", "The transition across r²SCAN's least direct gap, at Γ, is allowed: its Kane energy 2|p|²/m is 6.84 eV, as a mean over polarisations (10 across c and 0.00 along c). That is summed over the 2 transitions within about 0.03 eV of the lowest. Another strong transition lies only 0.04 eV higher, and isn't counted.", "The polarisations' onsets lie close together: their spread, from where one reaches 1 per μm to where all do, is 0.03 eV.", "Up to 10 eV, the mean ε₂, smoothed, has a peak of 13 at 7.1 eV."]}, "run_times": {"this_property": ["HSE06 single point with band energies (28 atoms, 36 k-points, bands at 1 k-point): 87 s on 16 vCPUs (AMD EPYC).", "r²SCAN single point with independent-particle optics, 2 runs (28 atoms, 64 k-points): 59 s (1 k-point for the optics, 50 empty bands) and 30 min (106 empty bands) on 4 vCPUs (AMD EPYC).", "Together these used 2.5 vCPU-hours."]}}